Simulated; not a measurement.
{"formula": "NaReO4", "space_group": "I4_1/a", "property": "dielectric response", "method": {"name": "r²SCAN perturbation theory, at 0 K", "program": "dft", "known_error": "In our tests against measurements, in r²SCAN, electronic permittivities under 5, in transition metals' compounds, were typically 10% off (4 crystals), and static ones under 20 were 4% off (85, mostly measured at room temperature)."}, "notes": ["The indices and the reflectance, at normal incidence, hold well below the gap and above the vibrations, and the polarisability is by Clausius and Mossotti's relation. A single permittivity is a mean over directions, and the single index and the reflectance follow from the mean electronic permittivity. The principal indices are listed lowest first, and the birefringence is their spread.", "Tensors have x along a and y in the plane of a and b, and a Born tensor is that of the atom at its site's listed position, with a row for each direction of the field.", "The listed frequencies are harmonic, at Γ and transverse, with each degenerate set given once. Stability away from Γ wasn't calculated.", "The values leave out spin–orbit coupling.", "The remaining notes are on the crystal's structure and ground state.", "The gap in r²SCAN is typically 20 to 30% too narrow, by our tests."], "structure": {"origin_choice": 2, "cell": {"a": 5.345, "c": 11.575}, "sites": [["Na", "4a", 0, 0.25, 0.125], ["Re", "4b", 0, 0.25, 0.625], ["O", "16f", 0.1351, 0.0188, 0.7094]], "relaxed_in": "r²SCAN", "starting_structure": "a calculated one from the Materials Project"}, "values": {"static_permittivity": 7.1, "electronic_permittivity": 2.93, "ionic_permittivity": 4.17, "refractive_index": 1.71, "principal_refractive_indices": [1.689, 1.689, 1.757], "birefringence": 0.068, "reflectance_below_the_gap": 0.069, "electronic_polarisability_Å3_per_formula_unit": 7.73, "static_permittivity_tensor": [[7.35, 0, 0], [0, 7.35, 0], [0, 0, 6.61]], "electronic_permittivity_tensor": [[2.85, 0, 0], [0, 2.85, 0], [0, 0, 3.09]], "born_charges_e": [{"site": "Na", "mean": 1.33, "tensor": [[1.38, -0.07, 0], [0.07, 1.38, 0], [0, 0, 1.24]]}, {"site": "Re", "mean": 3.75, "tensor": [[3.45, 0.23, 0], [-0.23, 3.45, 0], [0, 0, 4.33]]}, {"site": "O", "mean": -1.27, "tensor": [[-1.03, 0.44, -0.61], [0.52, -1.39, 0.52], [-0.51, 0.66, -1.39]]}], "infrared_active_frequencies_cm-1": [102, 134, 135, 274, 301, 398, 898, 912], "permittivity_that_each_adds": [0.14, 2.35, 0.69, 0.32, 0.28, 0.0, 0.16, 0.23], "other_optical_frequencies_cm-1": [80, 92, 131, 151, 165, 198, 226, 322, 339, 381, 385, 386, 901, 939, 985, 991], "highest_polar_longitudinal_frequency_cm-1": 968}, "ground_state": {"method": "r²SCAN", "program": "dft", "energy_above_hull_meV_per_atom": 0, "magnetic_order": "none"}, "notes_on_the_results": {"notes": ["Of the 4.17 that the ions add to the mean permittivity, 2.35 comes from the vibration at 134 cm⁻¹ (kinetic energy 76% Na and 21% O) and 0.69 from that at 135 cm⁻¹ (91% Na). The lowest vibration that adds 0.1 or more is at 102 cm⁻¹ (81% O and 16% Na), and adds 0.14. The polar vibrations' mean frequency, weighted by what each adds and taken over inverse squares, is 149 cm⁻¹.", "The lowest optical vibration's kinetic energy is 81% Re and 17% O, and the highest one's 100% O.", "The structure's symmetry forbids piezoelectricity."]}, "run_times": {"this_property": ["r²SCAN DFPT Γ-point phonons, permittivity and Born charges with their ground state (12 atoms, 75 k-points, further k-points of its own for the field's response): 34 s on 4 vCPUs (Intel Xeon 6975P-C)."]}}